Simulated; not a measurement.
{"series": "Wet etching of Si(SiH₃)₂F–SiH₃, with 3 further water molecules", "what_changes": "the etchant", "about": "These values are gathered from the members' own records, and the series may have further members that aren't given here. A pair of members is compared in the methods that have both. The methods disagree on it if two put it in opposite orders, each by more than any stated margin, and it's otherwise too close to tell if one is within that margin. Signs are counted likewise. A percentage is null where the mean size is within the margin. Agreement between methods doesn't show that they're right.", "quantities": [{"quantity": "the free-energy barrier at 25 °C, in kJ/mol, as the largest rise from the separate reactants, their complex or an intermediate", "methods_and_checks": ["Each cluster is a free molecule, whose name gives the bond that breaks after a dash, or as atoms 1 and 2 of its SMILES, and one step's rate isn't a film's etch rate. The functionals' values are def2-TZVPD single points by PySCF 2.15.1, in SMD water unless another continuum is named, on B3LYP-D4's structures, which a learned potential proposed, and with B3LYP-D4's vibrations. Any CCSD(T) is Psi4 1.11's DLPNO, with MP2's correction to the basis limit and ωB97M-V's solvation. The separate reactants are the cluster alone, and the etchant with its waters, each at 1 mol/L but for water, which is pure. Every method's barrier is along the path whose top is the lowest found by ωB97M-V, though it may start from a minimum beside that path, and every method's highest free energy is on that same path, which needn't be the lowest by the other methods. These calculations missed their check against measurements. ωB97M-V's barriers are 13 kJ/mol (17%) off on average for molecules in water, and order 49 of 53 clearly different pairs rightly, but its differences are about as far off as the measured ones are large. Against films' etch rates it's 27 kJ/mol (30%) off for Si, Ge and their compounds, and 44 (54%) too low for metals' oxides. It orders only 24 of 35 clear pairs of films rightly, and wrongly makes nitride faster than silica in dilute HF, and Ge slower than Si in H₂O₂.", {"for": ["OH⁻", "H₃O⁺ (hydrolysis)", "water, helped by H₃PO₄", "water, helped by NH₃", "OH⁻ with N(CH₃)₄⁺"], "about": "Water's own path also runs in such a bath, so a barrier above water's doesn't mean that this etchant slows the step."}, {"for": ["H₃O⁺ (hydrolysis)"], "about": "H₃O⁺ has to stay beside the bond, and one of its own few waters attacks, so its barrier is probably higher than in a bath. "}, {"for": ["HF with H₃O⁺", "F⁻ with NH₄⁺", "HF₂⁻ with NH₄⁺", "OH⁻ with N(CH₃)₄⁺", "H₂O₂ with HF, as an oxidant", "H₂O₂ with F⁻, as an oxidant", "H₂O₂ with NH₃, as an oxidant", "H₂O₂ with HCl, as an oxidant", "peracetic acid with HF, as an oxidant", "H₂SO₅, as an oxidant"], "about": "The etchant's parts start together, and the cost of bringing them together from a dilute bath is left out."}, {"for": ["H₂O₂, as an oxidant", "HO₂⁻, as an oxidant", "peracetic acid, as an oxidant", "H₂O₂ with HF, as an oxidant", "H₂O₂ with F⁻, as an oxidant", "H₂O₂ with NH₃, as an oxidant", "H₂O₂ with HCl, as an oxidant", "peracetic acid with HF, as an oxidant", "H₂SO₅, as an oxidant"], "about": "In our oxidations by peroxides, ωB97M-V is on average 14 kJ/mol (about 12% of the barrier) above CCSD(T) at 100 highest saddles whose O–O is over 1.7 Å, by up to 49, but on average level with it at 292 shorter ones. So a barrier with a long O–O is probably too high, and its choice between two mechanisms with unlike O–O lengths is unreliable."}, {"for": ["H₂O₂, as an oxidant", "HO₂⁻, as an oxidant", "peracetic acid, as an oxidant", "H₂O₂ with HF, as an oxidant", "H₂O₂ with F⁻, as an oxidant", "H₂O₂ with NH₃, as an oxidant", "H₂O₂ with HCl, as an oxidant", "peracetic acid with HF, as an oxidant", "H₂SO₅, as an oxidant", "ClO⁻, as an oxidant"], "about": "The products' complex is the lowest oxidised form that was found, which may lie further steps beyond the last saddle."}, {"for": ["ClO⁻, as an oxidant"], "about": "The search sought only the transfer of the oxidant's O, and not of its Cl, which may be much faster."}], "members": [{"member": "water", "note": "Associative.", "ωB97M-V": 101.9, "PBE0-D3(BJ)": 100.8, "r²SCAN-D4": 97.1, "LC-ωPBE-D3(BJ)": 113.8, "CCSD(T)": 116.9, "ωB97M-V in C-PCM": 115.3}, {"member": "OH⁻", "note": "Associative. Its record lists a doubt.", "ωB97M-V": 26.2, "PBE0-D3(BJ)": 24.2, "r²SCAN-D4": 24.0, "LC-ωPBE-D3(BJ)": 41.1, "CCSD(T)": 26.9, "ωB97M-V in C-PCM": 23.8}, {"member": "H₃O⁺ (hydrolysis)", "note": "Associative. Its record lists a doubt.", "PBE0-D3(BJ)": 163.7, "r²SCAN-D4": 161.7, "LC-ωPBE-D3(BJ)": 177.4, "CCSD(T)": 184.7, "ωB97M-V in C-PCM": 198.3}, {"member": "HF", "note": "Associative. Its record lists a doubt.", "ωB97M-V": 89.9, "PBE0-D3(BJ)": 95.5, "r²SCAN-D4": 90.1, "LC-ωPBE-D3(BJ)": 104.5, "CCSD(T)": 105.0, "ωB97M-V in C-PCM": 100.2}, {"member": "F⁻", "note": "Associative.", "ωB97M-V": 71.6, "PBE0-D3(BJ)": 83.8, "r²SCAN-D4": 71.7, "LC-ωPBE-D3(BJ)": 95.3, "CCSD(T)": 85.5, "ωB97M-V in C-PCM": 65.4}, {"member": "HF₂⁻", "note": "Associative. Its record lists a doubt.", "ωB97M-V": 82.7, "PBE0-D3(BJ)": 93.5, "r²SCAN-D4": 80.4, "LC-ωPBE-D3(BJ)": 105.9, "CCSD(T)": 103.7, "ωB97M-V in C-PCM": 80.7}, {"member": "HF with H₃O⁺", "note": "Associative. Its zero leaves out the coming together of HF and H₃O⁺ from a dilute bath, whose free energy is +21 kJ/mol by ωB97M-V at 1 mol/L, from three waters round each.", "ωB97M-V": 126.4, "PBE0-D3(BJ)": 137.1, "r²SCAN-D4": 132.2, "LC-ωPBE-D3(BJ)": 147.9, "ωB97M-V in C-PCM": 152.7}, {"member": "F⁻ with NH₄⁺", "note": "Associative. Its zero leaves out the coming together of F⁻ and NH₄⁺ from a dilute bath, whose free energy is −6 kJ/mol by ωB97M-V at 1 mol/L, from three waters round each.", "ωB97M-V": 87.3, "PBE0-D3(BJ)": 97.9, "r²SCAN-D4": 91.6, "LC-ωPBE-D3(BJ)": 108.2, "ωB97M-V in C-PCM": 81.4}, {"member": "HF₂⁻ with NH₄⁺", "note": "Associative. Its zero leaves out the coming together of HF₂⁻ and NH₄⁺ from a dilute bath, whose free energy is +11 kJ/mol by ωB97M-V at 1 mol/L, from three waters round each.", "ωB97M-V": 86.3, "PBE0-D3(BJ)": 94.1, "r²SCAN-D4": 82.2, "LC-ωPBE-D3(BJ)": 102.5, "ωB97M-V in C-PCM": 95.9}, {"member": "water, helped by H₃PO₄", "note": "Associative.", "ωB97M-V": 112.3, "PBE0-D3(BJ)": 111.7, "r²SCAN-D4": 107.8, "LC-ωPBE-D3(BJ)": 123.9, "ωB97M-V in C-PCM": 117.0}, {"member": "water, helped by NH₃", "note": "Associative.", "ωB97M-V": 45.7, "PBE0-D3(BJ)": 48.6, "r²SCAN-D4": 48.1, "LC-ωPBE-D3(BJ)": 58.8, "ωB97M-V in C-PCM": 52.0}, {"member": "OH⁻ with N(CH₃)₄⁺", "note": "Associative. Its zero leaves out the coming together of C₄H₁₂N⁺ and OH⁻ from a dilute bath, whose free energy is +6 kJ/mol by ωB97M-V at 1 mol/L, from three waters round each. Its record lists a doubt.", "ωB97M-V": 25.6, "PBE0-D3(BJ)": 25.7, "r²SCAN-D4": 24.2, "LC-ωPBE-D3(BJ)": 40.8, "ωB97M-V in C-PCM": 19.1}, {"member": "NH₂O⁻", "note": "Associative. Its record lists a doubt.", "ωB97M-V": 72.1, "PBE0-D3(BJ)": 66.3, "r²SCAN-D4": 64.4, "LC-ωPBE-D3(BJ)": 85.2}, {"member": "H₂O₂, as an oxidant", "note": "Oxidation in several steps.", "ωB97M-V": 73.3, "PBE0-D3(BJ)": 64.4, "LC-ωPBE-D3(BJ)": 87.3, "ωB97M-V in C-PCM": 84.1}, {"member": "HO₂⁻, as an oxidant", "note": "Oxidation in several steps. Its record lists a doubt.", "ωB97M-V": 33.0, "PBE0-D3(BJ)": 42.2, "r²SCAN-D4": 35.3, "LC-ωPBE-D3(BJ)": 43.5, "CCSD(T)": 44.7, "ωB97M-V in C-PCM": 38.0}, {"member": "peracetic acid, as an oxidant", "note": "Oxidation in several steps.", "ωB97M-V": 79.2, "PBE0-D3(BJ)": 68.9, "r²SCAN-D4": 38.3, "LC-ωPBE-D3(BJ)": 97.7, "ωB97M-V in C-PCM": 94.8}, {"member": "H₂O₂ with HF, as an oxidant", "note": "Oxidation in several steps. Its zero leaves out the coming together of HF and H₂O₂ from a dilute bath, whose free energy is +10 kJ/mol by ωB97M-V at 1 mol/L, from three waters round each.", "ωB97M-V": 87.8, "PBE0-D3(BJ)": 83.0, "r²SCAN-D4": 54.3, "LC-ωPBE-D3(BJ)": 106.2, "ωB97M-V in C-PCM": 97.6}, {"member": "H₂O₂ with F⁻, as an oxidant", "note": "Oxidation in several steps. Its zero leaves out the coming together of F⁻ and H₂O₂ from a dilute bath, whose free energy is −6 kJ/mol by ωB97M-V at 1 mol/L, from three waters round each.", "ωB97M-V": 64.1, "PBE0-D3(BJ)": 50.4, "r²SCAN-D4": 34.2, "LC-ωPBE-D3(BJ)": 85.7, "ωB97M-V in C-PCM": 59.4}, {"member": "H₂O₂ with NH₃, as an oxidant", "note": "Oxidation in several steps. Its zero leaves out the coming together of NH₃ and H₂O₂ from a dilute bath, whose free energy is +3 kJ/mol by ωB97M-V at 1 mol/L, from three waters round each.", "ωB97M-V": 33.3, "PBE0-D3(BJ)": 29.6, "r²SCAN-D4": 24.5, "LC-ωPBE-D3(BJ)": 52.1, "ωB97M-V in C-PCM": 37.9}, {"member": "H₂O₂ with HCl, as an oxidant", "note": "Oxidation in one step. Its zero leaves out the coming together of Cl⁻, H₃O⁺ and H₂O₂ from a dilute bath, whose free energy is +42 kJ/mol by ωB97M-V at 1 mol/L, from three waters round each.", "ωB97M-V": 103.4, "PBE0-D3(BJ)": 98.7, "r²SCAN-D4": 70.0, "LC-ωPBE-D3(BJ)": 121.6, "ωB97M-V in C-PCM": 115.0}, {"member": "peracetic acid with HF, as an oxidant", "note": "Oxidation in several steps. Its zero leaves out the coming together of C₂H₄O₃ and HF from a dilute bath, whose free energy is +7 kJ/mol by ωB97M-V at 1 mol/L, from three waters round each.", "ωB97M-V": 83.7, "PBE0-D3(BJ)": 70.0, "r²SCAN-D4": 39.0, "LC-ωPBE-D3(BJ)": 99.7, "ωB97M-V in C-PCM": 99.7}, {"member": "H₂SO₅, as an oxidant", "note": "Oxidation in several steps. Its zero leaves out the coming together of HSO₅⁻ and H₃O⁺ from a dilute bath, whose free energy is +20 kJ/mol by ωB97M-V at 1 mol/L, from three waters round each. Its record lists a doubt.", "ωB97M-V": 103.1, "PBE0-D3(BJ)": 98.4, "LC-ωPBE-D3(BJ)": 117.8, "ωB97M-V in C-PCM": 125.0}, {"member": "ClO⁻, as an oxidant", "note": "Oxidation in several steps. Its record lists a doubt.", "ωB97M-V": 33.6, "PBE0-D3(BJ)": 39.9, "r²SCAN-D4": 35.5, "LC-ωPBE-D3(BJ)": 57.5, "CCSD(T)": 42.4, "ωB97M-V in C-PCM": 33.2}]}, {"quantity": "the path's highest free energy above the separate reactants at 25 °C, in kJ/mol", "methods_and_checks": ["Each cluster is a free molecule, whose name gives the bond that breaks after a dash, or as atoms 1 and 2 of its SMILES, and one step's rate isn't a film's etch rate. The functionals' values are def2-TZVPD single points by PySCF 2.15.1, in SMD water unless another continuum is named, on B3LYP-D4's structures, which a learned potential proposed, and with B3LYP-D4's vibrations. Any CCSD(T) is Psi4 1.11's DLPNO, with MP2's correction to the basis limit and ωB97M-V's solvation. The separate reactants are the cluster alone, and the etchant with its waters, each at 1 mol/L but for water, which is pure. Every method's barrier is along the path whose top is the lowest found by ωB97M-V, though it may start from a minimum beside that path, and every method's highest free energy is on that same path, which needn't be the lowest by the other methods. These calculations missed their check against measurements. ωB97M-V's barriers are 13 kJ/mol (17%) off on average for molecules in water, and order 49 of 53 clearly different pairs rightly, but its differences are about as far off as the measured ones are large. Against films' etch rates it's 27 kJ/mol (30%) off for Si, Ge and their compounds, and 44 (54%) too low for metals' oxides. It orders only 24 of 35 clear pairs of films rightly, and wrongly makes nitride faster than silica in dilute HF, and Ge slower than Si in H₂O₂.", {"for": ["OH⁻", "H₃O⁺ (hydrolysis)", "water, helped by H₃PO₄", "water, helped by NH₃", "OH⁻ with N(CH₃)₄⁺"], "about": "Water's own path also runs in such a bath, so a barrier above water's doesn't mean that this etchant slows the step."}, {"for": ["H₃O⁺ (hydrolysis)"], "about": "H₃O⁺ has to stay beside the bond, and one of its own few waters attacks, so its barrier is probably higher than in a bath. "}, {"for": ["HF with H₃O⁺", "F⁻ with NH₄⁺", "HF₂⁻ with NH₄⁺", "OH⁻ with N(CH₃)₄⁺", "H₂O₂ with HF, as an oxidant", "H₂O₂ with F⁻, as an oxidant", "H₂O₂ with NH₃, as an oxidant", "H₂O₂ with HCl, as an oxidant", "peracetic acid with HF, as an oxidant", "H₂SO₅, as an oxidant"], "about": "The etchant's parts start together, and the cost of bringing them together from a dilute bath is left out."}, {"for": ["H₂O₂, as an oxidant", "HO₂⁻, as an oxidant", "peracetic acid, as an oxidant", "H₂O₂ with HF, as an oxidant", "H₂O₂ with F⁻, as an oxidant", "H₂O₂ with NH₃, as an oxidant", "H₂O₂ with HCl, as an oxidant", "peracetic acid with HF, as an oxidant", "H₂SO₅, as an oxidant"], "about": "In our oxidations by peroxides, ωB97M-V is on average 14 kJ/mol (about 12% of the barrier) above CCSD(T) at 100 highest saddles whose O–O is over 1.7 Å, by up to 49, but on average level with it at 292 shorter ones. So a barrier with a long O–O is probably too high, and its choice between two mechanisms with unlike O–O lengths is unreliable."}, {"for": ["H₂O₂, as an oxidant", "HO₂⁻, as an oxidant", "peracetic acid, as an oxidant", "H₂O₂ with HF, as an oxidant", "H₂O₂ with F⁻, as an oxidant", "H₂O₂ with NH₃, as an oxidant", "H₂O₂ with HCl, as an oxidant", "peracetic acid with HF, as an oxidant", "H₂SO₅, as an oxidant", "ClO⁻, as an oxidant"], "about": "The products' complex is the lowest oxidised form that was found, which may lie further steps beyond the last saddle."}, {"for": ["ClO⁻, as an oxidant"], "about": "The search sought only the transfer of the oxidant's O, and not of its Cl, which may be much faster."}], "members": [{"member": "water", "ωB97M-V": 101.9, "PBE0-D3(BJ)": 100.8, "r²SCAN-D4": 97.1, "LC-ωPBE-D3(BJ)": 113.8, "CCSD(T)": 116.9, "ωB97M-V in C-PCM": 115.3}, {"member": "OH⁻", "ωB97M-V": 16.3, "PBE0-D3(BJ)": 22.3, "r²SCAN-D4": 19.1, "LC-ωPBE-D3(BJ)": 33.9, "CCSD(T)": 26.9, "ωB97M-V in C-PCM": 15.7}, {"member": "H₃O⁺ (hydrolysis)", "PBE0-D3(BJ)": 163.7, "r²SCAN-D4": 161.7, "LC-ωPBE-D3(BJ)": 177.4, "CCSD(T)": 184.7, "ωB97M-V in C-PCM": 198.3}, {"member": "HF", "ωB97M-V": 89.9, "PBE0-D3(BJ)": 95.5, "r²SCAN-D4": 90.1, "LC-ωPBE-D3(BJ)": 104.5, "CCSD(T)": 105.0, "ωB97M-V in C-PCM": 100.2}, {"member": "F⁻", "ωB97M-V": 71.6, "PBE0-D3(BJ)": 83.8, "r²SCAN-D4": 71.7, "LC-ωPBE-D3(BJ)": 95.3, "CCSD(T)": 85.5, "ωB97M-V in C-PCM": 65.4}, {"member": "HF₂⁻", "ωB97M-V": 82.7, "PBE0-D3(BJ)": 93.5, "r²SCAN-D4": 80.4, "LC-ωPBE-D3(BJ)": 105.9, "CCSD(T)": 103.7, "ωB97M-V in C-PCM": 80.7}, {"member": "HF with H₃O⁺", "ωB97M-V": 126.4, "PBE0-D3(BJ)": 137.1, "r²SCAN-D4": 132.2, "LC-ωPBE-D3(BJ)": 147.9, "ωB97M-V in C-PCM": 152.7}, {"member": "F⁻ with NH₄⁺", "ωB97M-V": 87.3, "PBE0-D3(BJ)": 97.9, "r²SCAN-D4": 91.6, "LC-ωPBE-D3(BJ)": 108.2, "ωB97M-V in C-PCM": 81.4}, {"member": "HF₂⁻ with NH₄⁺", "ωB97M-V": 86.3, "PBE0-D3(BJ)": 94.1, "r²SCAN-D4": 82.2, "LC-ωPBE-D3(BJ)": 102.5, "ωB97M-V in C-PCM": 95.9}, {"member": "water, helped by H₃PO₄", "ωB97M-V": 112.3, "PBE0-D3(BJ)": 111.7, "r²SCAN-D4": 107.8, "LC-ωPBE-D3(BJ)": 123.9, "ωB97M-V in C-PCM": 117.0}, {"member": "water, helped by NH₃", "ωB97M-V": 45.7, "PBE0-D3(BJ)": 48.6, "r²SCAN-D4": 48.1, "LC-ωPBE-D3(BJ)": 58.8, "ωB97M-V in C-PCM": 52.0}, {"member": "OH⁻ with N(CH₃)₄⁺", "ωB97M-V": 14.6, "PBE0-D3(BJ)": 21.0, "r²SCAN-D4": 20.7, "LC-ωPBE-D3(BJ)": 30.8, "ωB97M-V in C-PCM": 15.7}, {"member": "NH₂O⁻", "ωB97M-V": 35.2, "PBE0-D3(BJ)": 43.0, "r²SCAN-D4": 38.6, "LC-ωPBE-D3(BJ)": 52.5}, {"member": "H₂O₂, as an oxidant", "ωB97M-V": 73.3, "PBE0-D3(BJ)": 64.4, "LC-ωPBE-D3(BJ)": 87.3, "ωB97M-V in C-PCM": 84.1}, {"member": "HO₂⁻, as an oxidant", "ωB97M-V": 33.0, "PBE0-D3(BJ)": 42.2, "r²SCAN-D4": 35.3, "LC-ωPBE-D3(BJ)": 41.6, "CCSD(T)": 44.7, "ωB97M-V in C-PCM": 33.2}, {"member": "peracetic acid, as an oxidant", "ωB97M-V": 79.2, "PBE0-D3(BJ)": 68.9, "r²SCAN-D4": 38.3, "LC-ωPBE-D3(BJ)": 97.7, "ωB97M-V in C-PCM": 94.8}, {"member": "H₂O₂ with HF, as an oxidant", "ωB97M-V": 87.8, "PBE0-D3(BJ)": 83.0, "r²SCAN-D4": 54.3, "LC-ωPBE-D3(BJ)": 106.2, "ωB97M-V in C-PCM": 97.6}, {"member": "H₂O₂ with F⁻, as an oxidant", "ωB97M-V": 64.1, "PBE0-D3(BJ)": 50.4, "r²SCAN-D4": 34.2, "LC-ωPBE-D3(BJ)": 85.7, "ωB97M-V in C-PCM": 59.4}, {"member": "H₂O₂ with NH₃, as an oxidant", "ωB97M-V": 33.3, "PBE0-D3(BJ)": 29.6, "r²SCAN-D4": 24.5, "LC-ωPBE-D3(BJ)": 52.1, "ωB97M-V in C-PCM": 37.9}, {"member": "H₂O₂ with HCl, as an oxidant", "ωB97M-V": 103.4, "PBE0-D3(BJ)": 98.7, "r²SCAN-D4": 70.0, "LC-ωPBE-D3(BJ)": 121.6, "ωB97M-V in C-PCM": 115.0}, {"member": "peracetic acid with HF, as an oxidant", "ωB97M-V": 83.7, "PBE0-D3(BJ)": 70.0, "r²SCAN-D4": 39.0, "LC-ωPBE-D3(BJ)": 99.7, "ωB97M-V in C-PCM": 99.7}, {"member": "H₂SO₅, as an oxidant", "ωB97M-V": 103.1, "PBE0-D3(BJ)": 98.4, "LC-ωPBE-D3(BJ)": 117.8, "ωB97M-V in C-PCM": 125.0}, {"member": "ClO⁻, as an oxidant", "ωB97M-V": 33.6, "PBE0-D3(BJ)": 39.9, "r²SCAN-D4": 35.5, "LC-ωPBE-D3(BJ)": 57.5, "CCSD(T)": 42.4, "ωB97M-V in C-PCM": 31.0}]}, {"quantity": "the free energy of the whole reaction with the neutral reagent, between separate molecules with no explicit water at 25 °C, in kJ/mol", "methods_and_checks": ["Each cluster is a free molecule, whose name gives the bond that breaks after a dash, or as atoms 1 and 2 of its SMILES, and one step's rate isn't a film's etch rate. The functionals' values are def2-TZVPD single points by PySCF 2.15.1, in SMD water unless another continuum is named, on B3LYP-D4's structures, which a learned potential proposed, and with B3LYP-D4's vibrations. Any CCSD(T) is Psi4 1.11's DLPNO, with MP2's correction to the basis limit and ωB97M-V's solvation. The separate reactants are the cluster alone, and the etchant with its waters, each at 1 mol/L but for water, which is pure.", "Against eight measured equilibria, ωB97M-V's net reactions are 28 kJ/mol (109%) too favourable for the four in which HF replaces a borate's OH, and 6 (47%) off on average for the rest.", {"for": ["HF"], "about": "Against the NBS tables (Wagman et al., J. Phys. Chem. Ref. Data 11, Suppl. 2, 1982), ωB97M-V in SMD hydrates a lone HF 14 kJ/mol (43%) too weakly, and a water 4 kJ/mol (16%) too strongly, which by itself makes the side with HF too high."}], "members": [{"member": "water", "ωB97M-V": -101.8, "PBE0-D3(BJ)": -79.6, "r²SCAN-D4": -94.0, "LC-ωPBE-D3(BJ)": -87.3, "CCSD(T)": -95.5, "ωB97M-V in C-PCM": -106.1}, {"member": "HF", "ωB97M-V": -130.2, "PBE0-D3(BJ)": -105.8, "r²SCAN-D4": -123.8, "LC-ωPBE-D3(BJ)": -113.7, "CCSD(T)": -124.0, "ωB97M-V in C-PCM": -131.6}, {"member": "H₂O₂, as an oxidant", "ωB97M-V": -517.8, "PBE0-D3(BJ)": -490.4, "r²SCAN-D4": -504.8, "LC-ωPBE-D3(BJ)": -506.5, "CCSD(T)": -526.7, "ωB97M-V in C-PCM": -520.0}, {"member": "peracetic acid, as an oxidant", "ωB97M-V": -521.2, "PBE0-D3(BJ)": -491.4, "r²SCAN-D4": -498.6, "LC-ωPBE-D3(BJ)": -510.9, "CCSD(T)": -527.3, "ωB97M-V in C-PCM": -521.4}, {"member": "H₂SO₅, as an oxidant", "ωB97M-V": -540.0, "PBE0-D3(BJ)": -512.5, "r²SCAN-D4": -519.3, "LC-ωPBE-D3(BJ)": -532.2, "CCSD(T)": -546.5, "ωB97M-V in C-PCM": -541.2}], "agreement": {"margin": 4.0, "all methods": {"on_each_member's_sign": {"agree": 5, "disagree": 0}, "on_each_pair's_order": {"agree": 9, "disagree": 1}}, "PBE0-D3(BJ) against ωB97M-V": {"on_each_member's_sign": {"agree": 5, "disagree": 0}, "on_each_pair's_order": {"agree": 9, "disagree": 0, "too_close_to_tell": 1}, "mean_difference": 26.3, "mean_absolute_difference_as_percent_of_the_mean_size": 7.3, "mean_absolute_difference_in_changes_between_members_as_percent_of_their_mean_size": 1.4}, "r²SCAN-D4 against ωB97M-V": {"on_each_member's_sign": {"agree": 5, "disagree": 0}, "on_each_pair's_order": {"agree": 9, "disagree": 0, "too_close_to_tell": 1}, "mean_difference": 14.1, "mean_absolute_difference_as_percent_of_the_mean_size": 3.9, "mean_absolute_difference_in_changes_between_members_as_percent_of_their_mean_size": 3.6}, "LC-ωPBE-D3(BJ) against ωB97M-V": {"on_each_member's_sign": {"agree": 5, "disagree": 0}, "on_each_pair's_order": {"agree": 9, "disagree": 0, "too_close_to_tell": 1}, "mean_difference": 12.1, "mean_absolute_difference_as_percent_of_the_mean_size": 3.3, "mean_absolute_difference_in_changes_between_members_as_percent_of_their_mean_size": 1.7}, "CCSD(T) against ωB97M-V": {"on_each_member's_sign": {"agree": 5, "disagree": 0}, "on_each_pair's_order": {"agree": 9, "disagree": 0, "too_close_to_tell": 1}, "mean_difference": -1.8, "mean_absolute_difference_as_percent_of_the_mean_size": 1.9, "mean_absolute_difference_in_changes_between_members_as_percent_of_their_mean_size": 3.4}, "ωB97M-V in C-PCM against ωB97M-V": {"on_each_member's_sign": {"agree": 5, "disagree": 0}, "on_each_pair's_order": {"agree": 9, "disagree": 0, "too_close_to_tell": 1}, "mean_difference": -1.86, "mean_absolute_difference_as_percent_of_the_mean_size": 0.5, "mean_absolute_difference_in_changes_between_members_as_percent_of_their_mean_size": 0.7}}}]}